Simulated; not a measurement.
{"step": "MoF4* → MoF3* + F*", "face": "Mo(110)", "about": "Part of a network of reactions for the thermal atomic layer deposition of Mo on itself. The slab was cut from the crystal at rev-vdW-DF2's lattice (a = 3.149 Å), and is 6.7 Å thick, with its lowest 50% of atoms held. In rev-vdW-DF2's tests of this slab with Cl, CO and an adatom, a finer k-mesh than the energies' moved an energy of adsorption by up to 0.03 eV (1.5%), a wider cell (where the site was the same) by 0.02 eV (0.8%), and more held layers by 0.02 eV (0.9%), where the percentages are of those energies' mean size. ", "method": "Plane-wave PAW DFT in our DFT code. rev-vdW-DF2 made the structures and vibrations, from starts that learned potentials proposed, and r²SCAN+rVV10, optB88-vdW and RPBE are single points on those structures. optB88-vdW is close kin to rev-vdW-DF2, so their agreement shows little, and RPBE has no dispersion, so it binds large fragments too weakly. A star marks what is adsorbed. Each fragment is alone in its cell on a clean face, where a film that grows is crowded and rough. Energies are electronic, with no zero-point energy unless they say so. The slab is Mo64, with its lowest 32 atoms held, in a cell of 1.12 nm² by 22.5 Å, with a dipole correction. Its k-mesh is 2×2 shifted for structures and 3×3 for energies, which are extrapolated from a Gaussian smearing of 0.2 eV. Each energy had a search for lower electronic states. rev-vdW-DF2's also tested for a magnet, and the other methods have spin only where it found one. Wavenumbers are with the slab held still, so by the reduced mass the stretch of a bond to one of its atoms is too low, by up to about half where that atom is much the lighter. Reactants and products are each at their lowest found, and apart, from runs that aren't among those timed here. Atoms count as bonded within 1.22 times the sum of their covalent radii plus 0.1 Å, and hollows of different stacking aren't told apart.", "search": "The learned potential PET-MAD began 18 scans and 40 guesses with the bonds half made, and refined the lowest, which it also tried at 24 other places. Another learned potential climbed from 32 copies of the lowest tops. DFT tried 4 of the lowest paths, and a lower one may exist. Moves between sites and conformers are taken to be faster than the step. One calculator jumped between all these structures, which is the likely cause of any warning on its trajectory's energy.", "known_errors": ["Against 15 barriers of small molecules on Ru, Rh, Ir and NiAl, derived from measurements (three are those of functionals that match molecular beams, one of them RPBE), the mean absolute error was 0.41 eV (46% of the mean size) in rev-vdW-DF2, 0.50 (55%) in r²SCAN+rVV10, 0.35 (39%) in optB88-vdW and 0.16 (18%) in RPBE. On average rev-vdW-DF2 put the 7 from the gas 0.56 eV (77%) too low, the 5 splittings on the surface 0.29 eV (31%) too low and the 3 recombinations 0.28 eV (22%) too high. In rev-vdW-DF2, 29 differences between them of over 0.2 eV (0.87 on average) were 58% off, and 86% had the right sign. So rev-vdW-DF2 missed our pass mark (0.2 eV and 25%, with differences under 50% off and 85% right in sign). RPBE met it. Trends between faces are barely tested. No measured case had a halogen, a precursor or a large ligand, or was on Mo or a silicide.", "In all 26 whole reactions that were checked against tabulated enthalpies (of metal halides, carbonyls and RuO₄), all four methods put the way from the gaseous precursor to the film too far uphill, by a mean 1.6 to 1.9 eV a molecule (47% to 57% of the mean size). Their spread doesn't show this error, and how it's shared among the steps is unknown.", "A random 162 steps were searched again on PET-MAD alone, about three times as hard and from another seed. In rev-vdW-DF2 its top was over 0.1 eV lower (about 14% of a typical barrier) in 24, and that much higher in 11. Only 10 of the lower ones were converged saddles that lead to the products, and those were at most 0.5 eV lower.", "As a test of the program alone, VASP made r²SCAN+rVV10 single points on the same structures for 1099 steps of smaller fragments without spin. Its barriers differed from our DFT code's by a mean 0.004 eV (0.6% of their mean size), and by at most 0.03."], "outcome": "The top is a saddle that was converged on DFT's forces, with a negative curvature along its mode. DFT relaxations from its two sides gave the structures before and after it. Those could stop at 0.05 eV/Å, so either may be a shelf and no true minimum.", "top_above_the_reactants_eV": {"rev-vdW-DF2": 0.51, "r²SCAN+rVV10": 0.53, "optB88-vdW": 0.49, "RPBE": 0.56, "range": "0.07 eV, 13% of their mean size (0.04 eV without RPBE)"}, "reaction_energy_eV": {"rev-vdW-DF2": -0.1, "r²SCAN+rVV10": -0.07, "optB88-vdW": -0.1, "RPBE": -0.23, "range": "0.16 eV, 128% of their mean size (0.03 eV without RPBE)", "signs": "agree"}, "rates": {"about": "By transition-state theory, at kT/h over the highest in free energy of the top and the two sides, with no tunnelling, diffusion or count of equivalent paths. Where two fragments meet, a constant is per site, and is to be multiplied by both coverages. The adsorbate's atoms vibrate harmonically on a rigid slab, with imaginary modes and those under 50 cm⁻¹ raised to that, which understates the entropy of what is loosely bound.", "°C": [200, 300, 400], "forward": {"rev-vdW-DF2_zero_point_change_to_the_top_eV": -0.02, "rev-vdW-DF2_prefactor_over_the_top_at_300_°C_per_s": "5.3e+12", "log10_rate_constant_per_s": {"rev-vdW-DF2": [7.5, 8.5, 9.1], "r²SCAN+rVV10": [7.3, 8.3, 9.0], "optB88-vdW": [7.7, 8.6, 9.2], "RPBE": [7.0, 8.0, 8.7], "range": [0.7, 0.6, 0.5], "range_without_RPBE": [0.4, 0.3, 0.2]}}, "backward": {"rev-vdW-DF2_zero_point_change_to_the_top_eV": -0.02, "rev-vdW-DF2_prefactor_over_the_top_at_300_°C_per_s": "3.2e+12", "log10_rate_constant_per_s": {"rev-vdW-DF2": [6.3, 7.4, 8.2], "r²SCAN+rVV10": [6.3, 7.4, 8.2], "optB88-vdW": [6.4, 7.5, 8.2], "RPBE": [4.3, 5.7, 6.7], "range": [2.1, 1.8, 1.5], "range_without_RPBE": [0.1, 0.1, 0.0]}}}, "in_rev-vdW-DF2": {"apart": {"MoF4*": "Mo to 4 Mo; F to 1 Mo (×4)", "MoF3*": "Mo to 4 Mo; F to 1 Mo (×2)", "F*": "F to 3 Mo"}, "along_the_path": {"before": {"eV_against_the_top_on_the_structures_mesh": -0.46, "parting_Mo1–F3_Å": 2.01, "bonded": "Mo to 4 Mo; F to 1 Mo (×4)"}, "top": {"eV_against_the_top_on_the_structures_mesh": 0.0, "parting_Mo1–F3_Å": 2.97, "bonded": "Mo to 4 Mo; F to 1 Mo (×3); F to 2 Mo"}, "after": {"eV_against_the_top_on_the_structures_mesh": -0.04, "parting_Mo1–F3_Å": 3.39, "bonded": "Mo to 4 Mo; F to 1 Mo (×3); F to 3 Mo"}}, "at_the_top": {"bonds_to_the_slab_Å": {"Mo1–Mo(s)": [2.48, 2.59, 2.89, 2.92], "F2–Mo(s)": [2.16], "F3–Mo(s)": [2.12, 2.27], "F4–Mo(s)": [2.16], "F5–Mo(s)": [2.23]}, "own_bonds_Å": {"Mo1–F2": 2.05, "Mo1–F4": 2.04, "Mo1–F5": 1.99}, "bader_charge_e": -1.72, "bader_charges_e": {"Mo1": 1.05, "F2": -0.67, "F3": -0.72, "F4": -0.69, "F5": -0.68}, "work_function_eV": {"clean": 4.84, "with_it": 4.82}, "d_band_centre_of_the_bonded_atoms_when_clean_eV": -0.21, "largest_move_of_a_slab_atom_Å": 0.14, "wavenumbers_cm-1": "81i 79 93 109 143 178 199 210 234 244 286 359 423 454 498", "structure_Å": "Mo1 0.00 0.00 1.96; F2 -1.40 -1.47 2.23; F3 2.39 1.74 1.63; F4 -1.68 1.12 2.25; F5 1.66 -1.04 2.29; Mo(s) -1.87 1.20 0.10; Mo(s) -1.02 -1.49 0.10; Mo(s) 0.86 1.29 0.02; Mo(s) 1.76 -1.41 0.10; Mo(s) 3.65 1.13 0.05"}}, "run_times": ["a search for a fragment's poses with the learned potential PET-MAD (69 atoms): 168 s on 16 vCPUs (AMD EPYC).", "a search for a step's saddles with the learned potential PET-MAD, 2 runs (69 atoms): 544 to 865 s each on 16 vCPUs (AMD EPYC).", "rev-vdW-DF2 search for a saddle and its ends in our DFT code, with the learned potential PET-MAD choosing the steps, 2 runs (69 atoms): 470 to 1,138 s each on 16 vCPUs (AMD EPYC).", "rev-vdW-DF2 relaxation of a slab in our DFT code (64 atoms): 29 s on 16 vCPUs (AMD EPYC).", "rev-vdW-DF2 single point on a slab in our DFT code, with a search for lower electronic states, 3 runs (64 to 69 atoms): 19 to 254 s each on 16 vCPUs (AMD EPYC).", "r²SCAN+rVV10 single point on a slab in our DFT code, with a search for lower electronic states, 2 runs (64 to 69 atoms): 110 to 123 s each on 16 vCPUs (AMD EPYC).", "optB88-vdW single point on a slab in our DFT code, with a search for lower electronic states, 2 runs (64 to 69 atoms): 37 to 51 s each on 16 vCPUs (AMD EPYC).", "RPBE single point on a slab in our DFT code, with a search for lower electronic states, 2 runs (64 to 69 atoms): 31 to 32 s each on 16 vCPUs (AMD EPYC).", "searches for saddles and their ends with a learned potential, and not DFT (69 atoms): 21 s on one shared H100.", "rev-vdW-DF2 force constants of an adsorbate by finite differences in our DFT code (69 atoms): 313 s on 16 vCPUs (AMD EPYC)."]}